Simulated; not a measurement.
{"formula": "Cs2SrV4O12", "space_group": "P4/mmm", "property": "Seebeck coefficient against doping and temperature", "of": {"carriers": "electrons"}, "method": {"name": "Boltzmann equation at a constant relaxation time, on HSE06's bands with spin–orbit coupling, as our own script fitted them to its levels and r²SCAN's", "program": "The DFT code and BoltzTraP2 26.3.1", "known_error": "In our only tests with gaps over 1 eV in r²SCAN, on three oxides and TiCoSb, whose gaps reach 2.2 eV, it fell short of all 14 measured coefficients, typically by a third."}, "notes": ["BoltzTraP2 interpolated the bands from 24 k-points that symmetry leaves distinct, and misses further points near the edges by about 3 meV.", "Each mass is that of one parabolic band with as many electrons and the same conductivity or Seebeck coefficient.", "The values without an axis are for grains of all orientations side by side.", "While one sign of carrier conducts, the coefficient depends on how the relaxation time changes with energy, and not on its length. The second set of values has scattering in proportion to the density of states, which in doped crystals missed measurements by more, nearly always falling short, and sometimes had the wrong sign.", "The highest power factor is sought among the dopings of 10¹⁷ to 10²¹ per cm³ that give the coefficient the carriers' own sign, and leave the Fermi level within 0.5 eV of the gap.", "Doping only moves the Fermi level in the static crystal's bands, which is crude at 10²¹ per cm³. Phonon drag and polarons are left out, and whether the crystal can be so doped or so heated isn't calculated.", "The remaining notes are on the crystal's structure and ground state.", "In a chromate or an alkali metal's vanadate, the gap in r²SCAN can be too wide, as four were by 15 to 23% in our tests."], "values": {"net_doping_per_cm3": [1e+18, 1e+19, 1e+20, 1e+21], "seebeck_coefficient_microvolt_per_K": {"300 K": [-596, -399, -215, -86], "600 K": [-714, -516, -321, -145], "900 K": [-770, -571, -374, -184]}, "seebeck_coefficient_with_scattering_by_density_of_states_microvolt_per_K": {"300 K": [-510, -314, -130, -17], "600 K": [-625, -427, -232, -64], "900 K": [-694, -495, -299, -115]}, "seebeck_coefficient_by_axis_microvolt_per_K": {"a": {"300 K": [-583, -386, -201, -72], "600 K": [-694, -496, -301, -125], "900 K": [-753, -555, -358, -169]}, "c": {"300 K": [-621, -425, -240, -104], "600 K": [-742, -543, -348, -168], "900 K": [-789, -591, -393, -200]}}, "conductivity_over_relaxation_time_1e18_per_ohm_m_s": {"300 K": [0.01, 0.1, 0.92, 6.0], "600 K": [0.006, 0.06, 0.58, 4.5], "900 K": [0.004, 0.04, 0.39, 3.3]}, "conductivity_over_relaxation_time_by_axis_1e18_per_ohm_m_s": {"a": {"300 K": [0.01, 0.1, 0.9, 5.1], "600 K": [0.0053, 0.053, 0.51, 3.6], "900 K": [0.0032, 0.032, 0.32, 2.6]}, "c": {"300 K": [0.0099, 0.098, 0.95, 7.8], "600 K": [0.0074, 0.074, 0.72, 6.3], "900 K": [0.0055, 0.055, 0.54, 4.9]}}, "fermi_level_above_the_conduction_band_bottom_eV": {"300 K": [-0.12, -0.05, 0.01, 0.11], "600 K": [-0.31, -0.19, -0.07, 0.07], "900 K": [-0.53, -0.35, -0.17, 0.02]}, "conductivity_mass_in_electron_masses": {"300 K": [2.8, 2.8, 3.1, 4.7], "600 K": [4.7, 4.7, 4.9, 6.3], "900 K": [7.0, 7.1, 7.2, 8.4]}, "seebeck_mass_in_electron_masses": {"300 K": [2.2, 2.2, 2.4, 3.0], "600 K": [2.8, 2.8, 2.8, 2.9], "900 K": [2.8, 2.8, 2.8, 2.8]}, "highest_power_factor_over_relaxation_time_1e10_W_per_m_K2_s": {"300 K": 5.0, "600 K": 9.8, "900 K": 11}, "doping_at_that_power_factor_per_cm3": {"300 K": 4e+20, "600 K": 7e+20, "900 K": 1e+21}, "seebeck_coefficient_at_that_power_factor_microvolt_per_K": {"300 K": -129, "600 K": -172, "900 K": -187}, "gap_of_these_bands_eV": 4.22}, "structure": {"cell": {"a": 7.922, "c": 5.612}, "sites": [["Cs", "2e", 0, 0.5, 0.5], ["Sr", "1b", 0, 0, 0.5], ["V", "4j", 0.2773, 0.2773, 0], ["O", "4n", 0.2371, 0.5, 0], ["O", "8r", 0.1938, 0.1938, 0.2402]], "relaxed_in": "r²SCAN", "starting_structure": "a measured one from the Crystallography Open Database"}, "ground_state": {"method": "r²SCAN", "program": "dft", "energy_above_hull_meV_per_atom": 0, "magnetic_order": "none"}, "notes_on_the_results": {"notes": ["The bands are r²SCAN's, corrected by a fit to HSE06's own levels at 29 k-points. Near the edges the fit misses a point that is left out of it by about 5 meV, on average.", "The bands have a gap of 4.22 eV, against a gap of 3.07 eV in r²SCAN with spin–orbit coupling.", "Within 0.3 eV of their bottom, the conduction bands have minima at M (one valley), at X (2 valleys, 0.16 eV higher) and at M (one valley, 0.27 eV higher). Valleys with a barrier of under 15 meV between them count as one."]}, "run_times": {"this_property": ["r²SCAN+SOC single point with band energies, 3 runs (19 atoms, 24 k-points): from 14 s (bands at 6 k-points) to 20 s (bands at 20 k-points) on 16 vCPUs (AMD EPYC), summing to 54 s.", "Gaussian-process model of a hybrid's correction to the bands, 3 runs: 1 to 2 s each on 4 vCPUs (AMD EPYC), summing to 4 s.", "HSE06+SOC single point with band energies, 4 runs (19 atoms, 3×3×3 k-mesh, light settings): from 60 s to 72 s (both of those: bands at 6 k-points) on 32 vCPUs (AMD EPYC), summing to 4.5 min.", "BoltzTraP2, band interpolation and Boltzmann transport (19 atoms, 17 bands, 24 irreducible k-points): 5 s on 4 vCPUs (AMD EPYC).", "BoltzTraP2, band interpolation and search for valleys (19 atoms, 17 bands, 24 irreducible k-points): 2 s on 4 vCPUs (AMD EPYC).", "Together these used 2.6 vCPU-hours."]}}